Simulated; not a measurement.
{"formula": "La2RhPtSi4", "space_group": "Amm2", "property": "orbital make-up of the electronic states", "method": {"name": "r²SCAN, with Löwdin's projections of the states", "program": "our DFT code", "known_error": "In our tests on 61 crystals, our DFT code and VASP agreed within 0.05 eV on a centre and 1 point on a share nine times in ten, but another choice of orbitals often changes a share by 10 to 60% of itself, and typically moves a centre by 0.1 eV, or by 0.3 for an early metal's d and 0.7 for a metal's p."}, "notes": ["Our DFT code projects the states on free atoms' orbitals, made orthogonal by Löwdin's method, and our own script averages over energy, so counts and shares are approximate.", "A shell's centre is the mean energy of the middle 80% of its filled states, over all its element's atoms, and its marks are the means around their 10% and 90% points. Its count includes its share of the bonds, so a formally empty shell has one too.", "Energies are from the Fermi level, and states are counted down to −12 eV, or −17 for La 5d and Si 3p. A shell may have gaps between its marks, so its centre is a mean and needn't be a level. Weight in a distant band can pull a mark far out, and the centre too.", "Densities of states are of both spins, and are converged to about 5%, except beside narrow peaks and in dips. Those at the Fermi level are averaged over about 0.1 eV, so beside a steep edge they take in its tail.", "The rest of the states lies in shells that aren't named, such as most elements' outer s, or in no orbital, as between the atoms. Most metals' empty p shells aren't projected on, so their neighbours' counts and shares take in part of that weight.", "The d shell of La is wide enough to take in part of the neighbours' states, so its weight in the filled states and at the Fermi level can be too high.", "The f shell of La is empty in the free atom, so its count is mixed in from other states, and its weight in the filled states and at the Fermi level depends much on the projection.", "These states are calculated without spin–orbit coupling, which would split Pt 5d.", "The remaining notes are on the crystal's structure and ground state.", "The magnetic orders were compared without spin–orbit coupling, which is strong on Rh, and can change which is lowest."], "caution": "The crystal's structure or ground state is in some doubt; see the notes after the results.", "structure": {"cell": {"a": 4.165, "b": 4.268, "c": 17.27}, "sites": [["La", "2a", 0, 0, 0], ["La", "2b", 0.5, 0, 0.2017], ["Rh", "2a", 0, 0, 0.3497], ["Pt", "2b", 0.5, 0, 0.8521], ["Si", "2a", 0, 0, 0.6365], ["Si", "2a", 0, 0, 0.779], ["Si", "2b", 0.5, 0, 0.4221], ["Si", "2b", 0.5, 0, 0.5647]], "relaxed_in": "r²SCAN", "starting_structure": "a calculated one from the Open Quantum Materials Database"}, "values": {"filled_shells": {"La 5d": {"electrons_per_atom": 2.3, "centre_eV": -2.79, "lower_mark_eV": -8.4, "upper_mark_eV": -0.4}, "La 4f": {"electrons_per_atom": 0.2, "centre_eV": -2.19, "lower_mark_eV": -6.2, "upper_mark_eV": -0.2}, "Rh 4d": {"electrons_per_atom": 8.4, "centre_eV": -3.2, "lower_mark_eV": -5.5, "upper_mark_eV": -1.3}, "Pt 5d": {"electrons_per_atom": 8.9, "centre_eV": -4.52, "lower_mark_eV": -6.3, "upper_mark_eV": -2.3}, "Si 3p": {"electrons_per_atom": 2.8, "centre_eV": -3.86, "lower_mark_eV": -7.6, "upper_mark_eV": -1.2}}, "states_at_the_fermi_level_per_eV_per_atom": 0.46, "mean_states_per_eV_per_atom_in_ranges_from_the_fermi_level": {"−1.5 to 0 eV": 0.42, "−0.3 to 0 eV": 0.43, "0 to 0.3 eV": 0.62, "0 to 1.5 eV": 0.51}, "shares_at_the_fermi_level_percent": {"La 5d": 28, "Si 3p": 24, "Rh 4d": 19, "Pt 5d": 11, "La 4f": 5, "the rest": 12}, "states_at_the_fermi_level_per_eV_per_atom_of_its_element": {"La 5d": 0.51, "La 4f": 0.086, "Rh 4d": 0.71, "Pt 5d": 0.41, "Si 3p": 0.22}}, "ground_state": {"method": "r²SCAN", "program": "our DFT code", "energy_above_hull_meV_per_atom": 85, "magnetic_order": "ferromagnetic", "kind_of_order_is_decided_in_this_method": false}, "notes_on_the_results": {"notes": ["Within 1.5 eV of the Fermi level the density of states, per eV and atom and averaged over about 0.1 eV, is highest (0.69) at +0.20 eV. Within 1.5 eV of the Fermi level it is lowest (0.34) at −0.65 eV.", "The remaining notes are on the crystal's structure and ground state.", "The magnetic order is undecided, since the lowest states are too close to rank with confidence. DFT often gives a metal weak moments that the real one lacks, so this one's may not be real."]}, "run_times": {"this_property": ["Our DFT code, r²SCAN single point with density of states (8 atoms, 9×9×9 k-mesh, 16×16×16 k-mesh for the density of states, spin-polarised): 1.8 min on 16 vCPUs (AMD EPYC)."]}}